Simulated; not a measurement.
{"formula": "Ba3CaLa2Cu6O13", "space_group": "Cm", "property": "refractive index and optical absorption", "method": {"name": "r²SCAN by independent particles, moved to HSE06's gap, without excitons, local fields, phonons or spin–orbit coupling", "program": "dft", "known_error": "We have no test on magnets, and in our tests on 54 other crystals with direct gaps over 1.2 eV, it missed the refractive index measured below the gap by 3% on average."}, "notes": ["The onsets share the error of HSE06's gap. In our tests on nine magnetic oxides of copper, HSE06's gap was always wider than the measured one, by 1.4 eV on average.", "Coordinates of k are in the reciprocal axes of the conventional cell.", "The remaining notes are on the crystal's structure and ground state.", "r²SCAN binds monovalent Cu in oxides too weakly against divalent Cu and the metal, by about 0.1 eV for each Cu atom in our test against measurement. So it makes Cu₂O unstable against CuO and Cu, though the real one is stable.", "r²SCAN can choose the wrong magnetic order, or give one to a crystal that really has none."], "caution": "Some of these results are doubtful; see the notes after them.", "structure": {"cell": {"a": 7.746, "b": 7.872, "c": 12.231, "beta": 107.35}, "sites": [["Ba", "2a", 0, 0, 0], ["Ba", "2a", 0.1974, 0, 0.3721], ["Ba", "2a", 0.5117, 0, 0.0088], ["Ca", "2a", 0.6983, 0, 0.3898], ["La", "2a", 0.3533, 0, 0.686], ["La", "2a", 0.8536, 0, 0.6854], ["Cu", "4b", 0.0298, 0.2508, 0.531], ["Cu", "4b", 0.1753, 0.2494, 0.8383], ["Cu", "4b", 0.3561, 0.2689, 0.1972], ["O", "2a", 0.0305, 0, 0.543], ["O", "2a", 0.168, 0, 0.8224], ["O", "2a", 0.5436, 0, 0.5545], ["O", "2a", 0.668, 0, 0.8246], ["O", "2a", 0.8184, 0, 0.225], ["O", "4b", 0.2679, 0.2406, 0.0431], ["O", "4b", 0.2896, 0.2509, 0.5501], ["O", "4b", 0.4175, 0.2503, 0.822], ["O", "4b", 0.4739, 0.2072, 0.3422]], "relaxed_in": "r²SCAN", "starting_structure": "a calculated one from the Alexandria database"}, "values": {"refractive_index_at_long_wavelengths": 2.33, "electronic_permittivity": 5.44, "refractive_index_at_589_nm": 2.56, "refractive_index_at_589_nm_by_polarisation": {"nearly perpendicular to the ab plane": 2.27, "at 3° from a": 2.53, "along b": 2.85}, "birefringence_at_long_wavelengths": 0.404, "birefringence_at_589_nm": 0.581, "abbe_number": null, "onset_of_direct_absorption_at_1_per_μm_eV": 2.63, "onset_above_band_gap_eV": 0.16, "onset_of_direct_absorption_at_10_per_μm_eV": 3.15, "direct_absorption_at_589_nm_per_μm": 0, "efficiency_of_an_ideal_solar_cell_0.5_μm_thick_by_direct_absorption_percent": 9.4}, "ground_state": {"method": "r²SCAN", "program": "dft", "energy_above_hull_meV_per_atom": 34, "magnetic_order": "antiferromagnetic"}, "notes_on_the_results": {"notes": ["Every transition is moved up by 2.09 eV, which makes the least direct gap 2.63 eV, as in HSE06. The band gap in HSE06 is 2.47 eV, and without phonons nothing is absorbed between the two. The calculated cell is nearly 2 copies of a smaller one, whose bands it folds together, so the least direct gap here may be an indirect gap of that smaller cell.", "The transition across r²SCAN's least direct gap, at the zone-boundary point k = (1, 0, −0.5) in this cell's folded zone, is weak: its Kane energy 2|p|²/m is 0.03 eV, as a mean over polarisations. No transition at that point up to 3.0 eV higher has a mean Kane energy of 1 eV.", "The polarisations' onsets lie close together: their spread, from where one reaches 1 per μm to where all do, is 0.03 eV.", "Up to 10 eV, the mean ε₂, smoothed by 0.1 eV, has peaks of 13 at 3.4 eV, 3.0 at 5.8 eV and 2.7 at 7.0 eV.", "The mean index rises by 0.3159 from 656 to 486 nm, for an Abbe number of 4.9, which doesn't count, since the crystal absorbs at or near those wavelengths.", "Sunlight (AM1.5G) offers 6.6 mA/cm² above the band gap of 2.47 eV, of which a film 500 nm thick on a mirror, with no reflection at its front, absorbs 4.7 by direct transitions. With only the radiative loss of a perfect absorber with that gap, a film's efficiency would be 9.4%. That is as uncertain as the absorption near the edge.", "The shift exceeds the gap that it corrects, so the strength of the absorption near the edge is uncertain. Where that absorption is strong, the index is uncertain too, even at long wavelengths. In a magnet one shift for all transitions is crude, and those within an ion's own shell, which colour many such crystals, are missing. r²SCAN misplaces the f levels of La, so the transitions from or to them are unreliable.", "The remaining notes are on the crystal's structure and ground state.", "Another structure of this formula, one from the Materials Project in space group Cm too but with its atoms arranged differently, lies 11 meV per atom below the crystal.", "Without a U, the gap in r²SCAN of a compound with moments on an open d shell can be several times too narrow."]}, "run_times": {"this_property": ["HSE06 single point with band energies (25 atoms, 30 k-points, bands at 5 k-points, spin-polarised): 3.0 min on 16 vCPUs (Intel Xeon).", "r²SCAN single point with independent-particle optics (25 atoms, 120 k-points, 60-point k-mesh for the optics, 247 bands, k·p interpolation between the k-points, spin-polarised): 4.6 min on 16 vCPUs (Intel Xeon).", "r²SCAN single point with independent-particle optics (25 atoms, 120 k-points, 1 k-point for the optics, 77 empty bands, spin-polarised): 3.3 min on 16 vCPUs (AMD EPYC).", "Together these used 2.9 vCPU-hours."]}}